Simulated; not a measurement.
{"formula": "BaMg6In6", "space_group": "Immm", "property": "relaxed structure and formation energy", "method": {"name": "r²SCAN", "program": "dft", "known_error": "On alloys and other crystals with few anions or none in our tests, it missed measured formation enthalpies by 0.05 eV per atom and volumes by 1.5% on average. Its competing phases and elements may have used any of our builds. Put on one zero, their energies agreed within 0.13 meV per atom in nine of ten, but about one magnetic run in fifty ended in another state."}, "notes": ["A learned potential took the relaxation's first steps, and DFT finished it. No distortion of lower symmetry was looked for, except any that an order of spins or orbitals brings, so the crystal may be unstable against one.", "The hull is built from a list of measured and predicted phases of these elements, in the same method. Most of those were relaxed by a learned potential and then loosely by DFT, which in a few left the potential's cell as it was.", "The states at the Fermi level are averaged over about 0.1 eV.", "A label such as Mg1 counts that element's sites, in the structure's order.", "The formation energy is relative to bcc Ba, hcp Mg and tetragonal In.", "Our list of phases has no other structure of this formula, so none was compared."], "values": {"formation_energy_eV_per_atom": -0.244, "energy_above_hull_meV_per_atom": 30, "cohesive_energy_eV_per_atom": 2.3, "band_gap_eV": 0.0, "states_at_fermi_level_per_eV_per_atom": 0.31, "unenhanced_sommerfeld_coefficient_mJ_per_K2_per_mol_of_atoms": 0.73, "density_g_per_cm3": 4.95, "volume_Å3_per_atom": 25.08, "magnetic_order": "none", "dimensions_of_bonding": 3, "is_polar": false, "nearest_neighbours_Å": {"In–In": 2.94, "Mg–In": 3.01, "Mg–Mg": 3.05, "Ba–In": 3.51}, "neighbours": {"Ba": "8 In (2 at 3.51, 2 at 3.66 and 4 at 3.71 Å) and 12 Mg (4 at 3.91 and 8 at 3.94 Å)", "Mg1": "4 Mg at 3.05 Å, 6 In (2 at 3.06, 2 at 3.09 and 2 at 3.33 Å) and 2 Ba at 3.91 Å [distorted icosahedron]", "Mg2": "6 In (2 at 3.01, 2 at 3.12 and 2 at 3.22 Å), 4 Mg (2 at 3.05 and 2 at 3.12 Å) and 2 Ba at 3.94 Å [icosahedron]", "In1": "3 In (1 at 2.94 and 2 at 3.56 Å), 6 Mg (4 at 3.22 and 2 at 3.33 Å) and 1 Ba at 3.51 Å", "In2": "6 Mg (2 at 3.06 and 4 at 3.12 Å), 3 In (1 at 3.16 and 2 at 3.54 Å) and 1 Ba at 3.66 Å", "In3": "6 Mg (4 at 3.01 and 2 at 3.09 Å), 4 In (2 at 3.54 and 2 at 3.56 Å) and 2 Ba at 3.71 Å"}, "lowest_mixture_of_other_formulas": [{"formula": "Mg2In", "space_group": "P-62m", "share_of_atoms": 0.404, "formation_energy_eV_per_atom": -0.13, "structure_is_from": "the Materials Project"}, {"formula": "Ba3Mg20In14", "space_group": "Pm-3m", "share_of_atoms": 0.356, "formation_energy_eV_per_atom": -0.278, "structure_is_by_analogy": true}, {"formula": "BaIn4", "space_group": "I4/mmm", "share_of_atoms": 0.24, "formation_energy_eV_per_atom": -0.513, "structure_is_from": "the Materials Project"}], "energy_above_that_mixture_meV_per_atom": 30}, "structure": {"cell": {"a": 6.244, "b": 9.969, "c": 10.476}, "sites": [["Ba", "2a", 0, 0, 0], ["Mg", "4h", 0, 0.2635, 0.5], ["Mg", "8k", 0.25, 0.25, 0.25], ["In", "4g", 0, 0.3525, 0], ["In", "4i", 0, 0, 0.3493], ["In", "4j", 0.5, 0, 0.1909]], "relaxed_in": "r²SCAN", "before_relaxation": {"source": "a calculated one from the Alexandria database", "space_group": "Immm", "cell": {"a": 6.211, "b": 10.122, "c": 10.569}, "sites": [["Ba", "2a", 0, 0, 0], ["Mg", "4h", 0, 0.2657, 0.5], ["Mg", "8k", 0.25, 0.25, 0.25], ["In", "4g", 0, 0.3507, 0], ["In", "4i", 0, 0, 0.3496], ["In", "4j", 0.5, 0, 0.1913]]}}, "notes_on_the_results": {"notes": ["The relaxed crystal is itself among the listed phases, one from Alexandria.", "No moments survive from a start with parallel spins."]}, "run_times": {"relaxation_and_ground_state": ["The learned potential PET-MAD, first guess at the structure, which DFT may not use (13 atoms): 14 s on 4 vCPUs (AMD EPYC).", "r²SCAN single point, 3 runs (13 atoms): from 10 s (96 k-points, light settings) to 18 s (96 k-points, spin-polarised, light settings) on 4 vCPUs (AMD EPYC), summing to 43 s.", "r²SCAN single point (13 atoms, 288 k-points): 8 s on 16 vCPUs (AMD EPYC).", "r²SCAN relaxation, 2 runs (13 atoms): 10 s (144 k-points, 5 steps) and 14 s (288 k-points, 4 steps) on 16 vCPUs (AMD EPYC).", "r²SCAN single point with band energies (13 atoms, 160 k-points, bands at 139 k-points): 16 s on 16 vCPUs (AMD EPYC).", "Together these used 17 vCPU-minutes."]}}